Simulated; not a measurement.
{"material": "ZrAl₃ on Ga₂AsP(110)", "family": "metallic compounds on III–V and II–VI semiconductors", "design": {"semiconductor": "Ga2AsP", "face": "(110)", "contact": "ZrAl3"}, "name": "ZrAl₃ on Ga₂AsP(110)", "semiconductor": "Ga2AsP", "semiconductor_face": "(110)", "contact": "ZrAl3", "contact_structure": "relaxed from COD 2100751", "contact_space_group": "I4/mmm", "spin": "none, so any magnetic order is left out", "terminating_element": null, "segregated_element": null, "method": "Periodic cells of alternating semiconductor and contact, each with two interfaces and its own orientation of the contact, which takes the strain. The learned potential PET-MAD chose each cell's endings and arrangement. Our DFT code then relaxed all but the semiconductor's middle in r²SCAN (PAW, 480 eV). A barrier joins r²SCAN's Fermi level to the bulk's HSE06 band edges through the electrostatic potential in that middle, with spin–orbit coupling in the valence edge. It and the interface energy are means of the cell's two interfaces. The interface energy is against the bulk semiconductor and the strained contact, whose strain energy is the learned potential's, at the chemical potentials given, which are in the middle of any range that is left free, and against the pure element for any added atoms. That with no reservoir has each cell at the potentials that favour it least, of those that the two crystals allow with the difference between the two mixed elements held as given. A relaxation has settled once its forces are under 0.12 eV/Å and the next step promises under 0.03 eV, or once they are under 0.35 eV/Å and two steps have gained under 0.03 eV.", "check_against_measurements": {"summary": "This method failed its comparison with measurements on such contacts. Against 47 published barriers of cleanly laid contacts on III–V crystals, nearly all pure metals and two on an antimony-covered face, it was 0.30 eV off (root mean square), and 0.19 eV too low on average. The difference between two contacts on one crystal was 0.22 eV off, which is worse than the 0.17 eV of predicting none, though the difference between two semiconductors under one metal did beat that. These compounds, the ordered alloys and interface energies are unchecked. So these values are this method's, and aren't known to be a real contact's.", "properties": {}}, "notes": ["with one cell, the barrier is that of the arrangement found, and another search could give a different one", "arsenic's chemical potential is against its layers as r²SCAN relaxed them, which lie much further apart than in grey arsenic", "every interface is clean and at 0 K; the search lets the outer 3 to 4 Å of each crystal mix, which for a reactive metal can take up most or all of the contact, as that may be only 11 Å thick", "the search is short and can miss the lowest arrangement, and the barriers have no image lowering or band bending", "the k-mesh is shifted to leave out the zone's centre, so states at a band's very edge aren't sampled; a negative barrier means that the Fermi level lies in the band, and its size is rough", "VASP supplied the band edges' small steps from the k-mesh to the true extrema, and the spin–orbit shift", "the two mixed elements' chemical potentials differ as the energies of formation of GaAs and GaP do, or as nearly as the contact allows", "Ga₂AsP is an ordered crystal, which stands for the alloy with equal parts"], "electron_barrier_eV": 1.21, "hole_barrier_eV": 0.6, "hse06_band_gap_eV": 1.81, "interface_energy_J_per_m2": 1.03, "interface_energy_with_no_reservoir_J_per_m2": 1.38, "values_are": "means over the cells", "cells_without_a_result": 0, "barrier_standard_error_eV": 0.14, "barrier_standard_error_is": "from the 0.14 eV by which such a contact's cells usually scatter", "chemical_potentials_against_the_elements_eV": {"Ga": -0.44, "As": -0.44, "P": -0.59, "Zr": -1.06, "Al": -0.35}, "cells": [{"contact_face": "(001)", "contact_strains_percent": [4.2, -1.7], "area_angstrom2": 65.6, "formula": "Al40As21Ga39P18Zr16", "electron_barrier_eV": 1.21, "hole_barrier_eV": 0.6, "interface_energy_J_per_m2": 1.03, "k_mesh": [6, 2, 1], "largest_force_eV_per_angstrom": 0.086, "relaxation_settled": true, "thickest_mixed_layer_angstrom": 0.0, "contact_atoms": 56, "contact_atoms_over_3.6_angstrom_from_the_semiconductors": 40, "structure_from_the_learned_potential": {"lattice_angstrom": [[0.0, 5.561, 0.0], [-11.791, 0.0, 0.0], [-4.515, -0.012, 40.971]], "species": ["Al", "Al", "Al", "Al", "Al", "Al", "Al", "Al", "Al", "Al", "Al", "Al", "Zr", "Zr", "Zr", "Zr", "As", "Ga", "As", "Ga", "Ga", "As", "P", "P", "Ga", "P", "Ga", "Ga", "Ga", "Ga", "Ga", "As", "As", "As", "Ga", "P", "Ga", "P", "Ga", "P", "As", "Ga", "As", "Ga", "As", "Ga", "Ga", "P", "Ga", "P", "Ga", "P", "As", "Ga", "As", "Ga", "As", "Ga", "Ga", "P", "Ga", "P", "Ga", "P", "As", "Ga", "As", "Ga", "As", "Ga", "Ga", "P", "Ga", "P", "Ga", "P", "As", "As", "As", "Ga", "Ga", "Ga", "Ga", "Ga", "Ga", "P", "P", "P", "As", "Ga", "Ga", "Ga", "As", "As", "Zr", "Zr", "Zr", "Zr", "Al", "Al", "Al", "Al", "Al", "Al", "Al", "Al", "Al", "Al", "Al", "Al", "Al", "Al", "Al", "Al", "Zr", "Zr", "Zr", "Zr", "Al", "Al", "Al", "Al", "Al", "Al", "Al", "Al", "Zr", "Zr", "Zr", "Zr", "Al", "Al", "Al", "Al"], "cartesian_positions_angstrom": [[-6.079, 1.87, -16.234], [-3.211, 1.837, -16.231], [-0.13, 1.869, -16.197], [-6.062, 4.696, -16.21], [-3.207, 4.684, -16.209], [-9.074, 1.908, -16.207], [-0.153, 4.719, -16.195], [-9.078, 4.73, -16.195], [-1.659, 3.242, -14.53], [-7.524, 3.304, -14.392], [-4.687, 0.468, -14.076], [-10.549, 0.612, -14.04], [-4.569, 3.234, -13.968], [-7.632, 0.514, -13.959], [-10.472, 3.398, -13.899], [-1.742, 0.471, -13.898], [-3.546, 4.705, -12.039], [-6.431, 2.236, -11.979], [-0.207, 4.625, -12.044], [-9.104, 1.946, -11.938], [-1.939, 2.638, -11.915], [-8.123, 4.29, -11.896], [-5.954, 1.339, -9.825], [-1.951, 1.525, -9.782], [-3.897, 5.716, -9.848], [-9.785, 1.343, -9.762], [-0.023, 5.682, -9.854], [-7.897, 5.492, -9.723], [-5.872, 2.696, -7.87], [-9.834, 2.74, -7.843], [-1.955, 2.788, -7.813], [-3.934, 4.19, -7.919], [-11.784, 4.204, -7.895], [-7.839, 4.093, -7.79], [-7.854, 0.052, -5.887], [-9.83, 1.385, -5.89], [-3.932, 0.034, -5.913], [-5.882, 1.382, -5.891], [0.003, 0.048, -5.902], [-1.968, 1.389, -5.891], [-7.861, 4.171, -3.931], [-9.826, 2.732, -3.931], [-3.93, 4.171, -3.931], [-5.896, 2.732, -3.931], [0.0, 4.171, -3.931], [-1.965, 2.732, -3.931], [-7.861, 0.049, -1.965], [-9.826, 1.39, -1.965], [-3.93, 0.049, -1.965], [-5.896, 1.39, -1.965], [0.0, 0.049, -1.965], [-1.965, 1.39, -1.965], [-7.861, 4.171, 0.0], [-9.826, 2.732, 0.0], [-3.93, 4.171, 0.0], [-5.896, 2.732, 0.0], [0.0, 4.171, 0.0], [-1.965, 2.732, 0.0], [-7.861, 0.049, 1.965], [-9.826, 1.39, 1.965], [-3.93, 0.049, 1.965], [-5.896, 1.39, 1.965], [0.0, 0.049, 1.965], [-1.965, 1.39, 1.965], [-7.861, 4.171, 3.931], [-9.826, 2.732, 3.931], [-3.93, 4.171, 3.931], [-5.896, 2.732, 3.931], [0.0, 4.171, 3.931], [-1.965, 2.732, 3.931], [-7.864, 0.046, 5.904], [-9.823, 1.383, 5.889], [-3.931, 0.031, 5.914], [-5.895, 1.388, 5.89], [-0.007, 0.05, 5.887], [-1.981, 1.378, 5.889], [-0.021, 4.091, 7.791], [-7.87, 4.203, 7.899], [-3.925, 4.188, 7.922], [-5.907, 2.788, 7.811], [-9.818, 2.738, 7.842], [-1.987, 2.692, 7.867], [-11.75, 5.487, 9.724], [-7.839, 5.674, 9.86], [-3.965, 5.711, 9.851], [-9.864, 1.341, 9.763], [-5.912, 1.521, 9.777], [-1.906, 1.332, 9.822], [-11.518, 4.284, 11.892], [-10.568, 1.928, 11.938], [-5.919, 2.636, 11.907], [-1.446, 2.236, 11.976], [-7.666, 4.604, 12.044], [-4.327, 4.708, 12.045], [-6.136, 0.457, 13.895], [-9.199, 3.387, 13.894], [-0.249, 0.501, 13.956], [-3.313, 3.214, 13.965], [-9.125, 0.603, 14.06], [-3.191, 0.448, 14.103], [-0.362, 3.291, 14.38], [-6.224, 3.229, 14.514], [-10.597, 4.716, 16.194], [-7.726, 4.704, 16.189], [-10.602, 1.896, 16.202], [-4.678, 4.67, 16.207], [-7.745, 1.858, 16.197], [-1.819, 4.678, 16.208], [-4.676, 1.826, 16.226], [-1.798, 1.858, 16.233], [-9.152, 3.284, 18.351], [-6.2, 0.495, 18.347], [-3.255, 3.274, 18.366], [-0.302, 0.497, 18.352], [-6.21, 3.277, 18.436], [-3.253, 0.492, 18.481], [-0.303, 3.278, 18.453], [-9.143, 0.502, 18.464], [-10.631, 1.888, 20.48], [-7.657, 4.664, 20.482], [-4.743, 1.89, 20.486], [-1.769, 4.665, 20.487], [-10.63, 4.666, 20.48], [-7.657, 1.89, 20.481], [-4.743, 4.664, 20.485], [-1.768, 1.888, 20.487], [-0.303, 3.277, 22.515], [-9.146, 0.49, 22.485], [-6.188, 3.276, 22.534], [-3.256, 0.5, 22.502], [-9.143, 3.273, 22.605], [-6.198, 0.494, 22.624], [-3.245, 3.283, 22.618], [-0.306, 0.496, 22.62]]}, "structure_relaxed_in_r2scan": {"lattice_angstrom": [[0.0, 5.561, 0.0], [-11.791, 0.0, 0.0], [-4.535, -0.009, 40.908]], "species": ["Al", "Al", "Al", "Al", "Al", "Al", "Al", "Al", "Al", "Al", "Al", "Al", "Zr", "Zr", "Zr", "Zr", "As", "Ga", "As", "Ga", "Ga", "As", "P", "P", "Ga", "P", "Ga", "Ga", "Ga", "Ga", "Ga", "As", "As", "As", "Ga", "P", "Ga", "P", "Ga", "P", "As", "Ga", "As", "Ga", "As", "Ga", "Ga", "P", "Ga", "P", "Ga", "P", "As", "Ga", "As", "Ga", "As", "Ga", "Ga", "P", "Ga", "P", "Ga", "P", "As", "Ga", "As", "Ga", "As", "Ga", "Ga", "P", "Ga", "P", "Ga", "P", "As", "As", "As", "Ga", "Ga", "Ga", "Ga", "Ga", "Ga", "P", "P", "P", "As", "Ga", "Ga", "Ga", "As", "As", "Zr", "Zr", "Zr", "Zr", "Al", "Al", "Al", "Al", "Al", "Al", "Al", "Al", "Al", "Al", "Al", "Al", "Al", "Al", "Al", "Al", "Zr", "Zr", "Zr", "Zr", "Al", "Al", "Al", "Al", "Al", "Al", "Al", "Al", "Zr", "Zr", "Zr", "Zr", "Al", "Al", "Al", "Al"], "cartesian_positions_angstrom": [[-6.054, 1.849, -16.23], [-3.171, 1.836, -16.251], [-0.15, 1.866, -16.212], [-6.038, 4.667, -16.218], [-3.196, 4.676, -16.211], [-9.072, 1.885, -16.195], [-0.138, 4.719, -16.186], [-9.083, 4.716, -16.191], [-1.655, 3.233, -14.538], [-7.511, 3.291, -14.435], [-4.651, 0.417, -14.148], [-10.541, 0.627, -14.062], [-4.54, 3.184, -13.959], [-7.608, 0.504, -13.95], [-10.475, 3.413, -13.857], [-1.736, 0.477, -13.941], [-3.575, 4.697, -12.047], [-6.443, 2.273, -11.956], [-0.262, 4.634, -12.054], [-9.071, 1.926, -11.934], [-1.986, 2.588, -11.908], [-8.193, 4.338, -11.897], [-5.967, 1.344, -9.809], [-1.964, 1.511, -9.76], [-3.906, 5.72, -9.832], [-9.801, 1.361, -9.76], [-0.035, 5.686, -9.856], [-7.92, 5.51, -9.704], [-5.881, 2.696, -7.86], [-9.843, 2.75, -7.844], [-1.962, 2.798, -7.81], [-3.946, 4.191, -7.912], [-11.788, 4.213, -7.896], [-7.846, 4.097, -7.781], [-7.86, 0.06, -5.883], [-9.835, 1.391, -5.892], [-3.931, 0.04, -5.91], [-5.883, 1.383, -5.886], [-0.002, 0.054, -5.901], [-1.97, 1.398, -5.891], [-7.861, 4.171, -3.931], [-9.826, 2.732, -3.931], [-3.93, 4.171, -3.931], [-5.896, 2.732, -3.931], [0.0, 4.171, -3.931], [-1.965, 2.732, -3.931], [-7.861, 0.049, -1.965], [-9.826, 1.39, -1.965], [-3.93, 0.049, -1.965], [-5.896, 1.39, -1.965], [0.0, 0.049, -1.965], [-1.965, 1.39, -1.965], [-7.861, 4.171, 0.0], [-9.826, 2.732, 0.0], [-3.93, 4.171, 0.0], [-5.896, 2.732, 0.0], [0.0, 4.171, 0.0], [-1.965, 2.732, 0.0], [-7.861, 0.049, 1.965], [-9.826, 1.39, 1.965], [-3.93, 0.049, 1.965], [-5.896, 1.39, 1.965], [0.0, 0.049, 1.965], [-1.965, 1.39, 1.965], [-7.861, 4.171, 3.931], [-9.826, 2.732, 3.931], [-3.93, 4.171, 3.931], [-5.896, 2.732, 3.931], [0.0, 4.171, 3.931], [-1.965, 2.732, 3.931], [-7.861, 0.052, 5.904], [-9.818, 1.39, 5.894], [-3.932, 0.037, 5.913], [-5.893, 1.397, 5.893], [-0.003, 0.057, 5.885], [-1.979, 1.381, 5.887], [-0.019, 4.095, 7.785], [-7.867, 4.211, 7.901], [-3.918, 4.187, 7.916], [-5.903, 2.793, 7.816], [-9.813, 2.746, 7.849], [-1.984, 2.692, 7.863], [-11.736, 5.506, 9.71], [-7.832, 5.68, 9.866], [-3.96, 5.715, 9.84], [-9.857, 1.358, 9.768], [-5.902, 1.506, 9.767], [-1.899, 1.34, 9.814], [-11.466, 4.333, 11.904], [-10.594, 1.917, 11.943], [-5.88, 2.584, 11.915], [-1.428, 2.274, 11.962], [-7.614, 4.621, 12.064], [-4.292, 4.693, 12.058], [-6.14, 0.465, 13.949], [-9.195, 3.406, 13.869], [-0.27, 0.495, 13.958], [-3.332, 3.174, 13.971], [-9.13, 0.619, 14.083], [-3.225, 0.406, 14.169], [-0.364, 3.283, 14.444], [-6.221, 3.222, 14.543], [-10.586, 4.707, 16.206], [-7.736, 4.709, 16.2], [-10.596, 1.877, 16.211], [-4.682, 4.664, 16.226], [-7.725, 1.859, 16.225], [-1.837, 4.656, 16.234], [-4.706, 1.826, 16.263], [-1.82, 1.839, 16.245], [-9.158, 3.285, 18.341], [-6.208, 0.499, 18.331], [-3.259, 3.268, 18.36], [-0.304, 0.477, 18.313], [-6.212, 3.282, 18.418], [-3.25, 0.491, 18.45], [-0.314, 3.254, 18.405], [-9.154, 0.502, 18.428], [-10.641, 1.878, 20.464], [-7.67, 4.669, 20.458], [-4.739, 1.887, 20.471], [-1.764, 4.659, 20.472], [-10.645, 4.659, 20.456], [-7.669, 1.887, 20.458], [-4.738, 4.669, 20.47], [-1.767, 1.878, 20.464], [-0.304, 3.254, 22.521], [-9.159, 0.491, 22.476], [-6.197, 3.282, 22.509], [-3.254, 0.502, 22.497], [-9.15, 3.269, 22.569], [-6.199, 0.499, 22.6], [-3.251, 3.285, 22.589], [-0.313, 0.477, 22.618]]}}], "notes_on_the_results": {"notes": ["the search could add or remove atoms at the chemical potentials given, as if from a reservoir, and the interface energy includes what that gained; had the two crystals been their only source, with pure elements left over or the alloy's proportions shifted, the same cells would give 1.38 J/m², or less if those elements reacted in turn"]}, "run_times": ["structure search with the learned potential PET-MAD (134 atoms): 543 s on 16 vCPUs (Intel Xeon).", "r²SCAN relaxation in our DFT code (134 atoms): 108 s on 16 vCPUs (AMD EPYC).", "r²SCAN single point in our DFT code (134 atoms): 458 s on 16 vCPUs (AMD EPYC)."]}